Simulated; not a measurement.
{"formula": "La3Au4In7", "space_group": "C2/m", "property": "plasma frequency and Fermi velocity", "method": {"name": "r²SCAN", "program": "The DFT code and BoltzTraP2 26.3.1", "known_error": "In our tests on 28 metals, its plasma frequencies missed the measured ones by 13% in the median and were mostly too high, most of all in the magnets Fe and FeSn, at 1.7 and 2.6 times the measured."}, "notes": ["BoltzTraP2 interpolated the bands from 1256 irreducible k-points. The sums over the Fermi surface are at 300 K, without spin–orbit coupling. The plasma frequency is Drude's, unscreened. All electrons are taken to have one mean free path λ, which isn't calculated. Correlations that make electrons heavier are left out."], "values": {"plasma_frequency_eV": 3.28, "rms_fermi_velocity_1e5_m_per_s": 5.29, "resistivity_times_mean_free_path_1e-16_ohm_m2": 25.6, "lowest_plasma_frequency_eV": 2.49, "highest_plasma_frequency_eV": 3.97, "resistivity_times_mean_free_path_along_best_axis_1e-16_ohm_m2": 17.0, "resistivity_times_mean_free_path_along_worst_axis_1e-16_ohm_m2": 44.5}, "structure": {"cell": {"a": 17.389, "b": 4.635, "c": 10.503, "beta": 126.32}, "sites": [["La", "2a", 0, 0, 0], ["La", "4i", 0.3121, 0, 0.3071], ["Au", "4i", 0.1292, 0, 0.8518], ["Au", "4i", 0.3475, 0, 0.7319], ["In", "2c", 0, 0, 0.5], ["In", "4i", 0.1616, 0, 0.4303], ["In", "4i", 0.3246, 0, 0.9671], ["In", "4i", 0.4972, 0, 0.7094]], "relaxed_in": "r²SCAN", "starting_structure": "a calculated one from the Alexandria database"}, "ground_state": {"method": "r²SCAN", "program": "dft", "energy_above_hull_meV_per_atom": 0, "magnetic_order": "none"}, "notes_on_the_results": {"notes": ["The plasma frequency is 3.97 eV along b, 3.20 at 8° from c and 2.49 at 8° from the normal to the bc plane, with a root mean square of 3.28. On their own k-mesh, these sums have 0.36 states per eV and atom at the Fermi level.", "The resistivity times λ is 17.0 × 10⁻¹⁶ Ω m² along b, 28.0 at 10° from c and 44.5 at 10° from the normal to the bc plane, with a harmonic mean of 25.6."]}, "run_times": {"this_property": ["r²SCAN single point with band energies, 8 runs (14 atoms, 135 k-points): from 21 s (bands at 72 k-points) to 77 s (bands at 473 k-points) on 16 vCPUs, summing to 7.3 min.", "BoltzTraP2, band interpolation and Boltzmann transport, 4 runs (14 atoms, 8 bands): from 3 s (72 irreducible k-points) to 8 s (1,256 irreducible k-points) on 4 vCPUs (AMD EPYC), summing to 19 s.", "Together these used 2.0 vCPU-hours."]}}